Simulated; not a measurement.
{"material": "amorphous SiO₂/largely crystalline HfO₂ with an oxide layer of 50% Ce and 50% Mg", "family": "dipole layers between amorphous silica and largely crystalline hafnia", "design": {"dopant": "Ce", "codopant": "Mg", "share": 50}, "added_cations_1e14_per_cm2": {"Ce": 3.63, "Mg": 3.63}, "method": "Learned potentials made this structure. NEP89 quenched the two films, and PET-MAD relaxed them, and then, with every mass set to 25 u, melted the middle of the stack at 5000 K, held it at 3200 K for 4.5 ps, cooled it to 1400 K in 9 ps and then to 100 K, and relaxed it. r²SCAN at 500 eV (PAW, Γ point, dipole correction) then relaxed it for up to 12 steps, towards 0.12 eV/Å. Atoms tagged 0 stayed where the potentials put them, and those tagged 2 moved as one body. The undoped stacks' and crystalline oxides' values were calculated beforehand in the DFT code, with the same PAW files. A threshold shift is the vacuum step of a blank, which is the same stack with a layer of HfO₂, less this stack's.", "check_against_measurements": "This method missed its check: for six elements, differences between mean shifts were 0.32 V off, where 0.25 was allowed and predicting no change gives 0.44. That supports a large change's direction, and not its size. The other quantities are unchecked. No measured shift was compared for Ce.", "limits": "There is no silicon channel, gate metal or fixed charge, and the layer was put at the interface by hand. The potentials have no explicit long-range electrostatics. PET-MAD's energies favour large dipoles more than r²SCAN's do, so it probably exaggerates differences between layers. The slab's free faces can set its gap. The melt's height is fixed by an assumed volume for each oxide, which the added thickness mostly repeats.", "note": "This is one small glass. Its step scatters from glass to glass by 0.6 to 1.2 V, depending on the layer, so only the mean of many is a prediction. A state's shares are as the DFT code divides it among the atoms, and another division would give other shares.", "zero_of_the_shifts": "The blank only adds HfO₂ to HfO₂, which should shift nothing, yet its vacuum step lies 0.26 ± 0.05 V from that of the stack with no layer, for an unknown cause. So the zero of these shifts is unsure by about that much, and those from the blank were mostly more negative than the measured ones.", "threshold_shift_of_all_cells_V": {"mean": -0.422, "standard_error": 0.064, "cells": 125, "mean_from_the_stack_with_no_layer": -0.147}, "r2SCAN": {"vacuum_step_hafnia_less_silica_eV": -1.379, "slab_gap_eV": 1.536, "highest_filled_state_shares": {"O": 0.95, "Si": 0.04, "Hf": 0.0, "Mg": 0.01, "Ce": 0.0}, "lowest_empty_state_shares": {"O": 0.06, "Si": 0.0, "Hf": 0.01, "Mg": 0.0, "Ce": 0.93}, "threshold_shift_V": -0.443, "largest_force_left_eV_per_angstrom": 0.22, "dopants": {"Ce": {"effective_coordination_number": 4.92, "oxygen_bond_angstrom": 2.201, "share_of_its_oxygens_on_Si": 0.32, "share_of_its_oxygens_on_Hf": 0.63}, "Mg": {"effective_coordination_number": 4.09, "oxygen_bond_angstrom": 2.035, "share_of_its_oxygens_on_Si": 0.5, "share_of_its_oxygens_on_Hf": 0.62}}, "Si_O_Si_bridges": 42, "oxygens_on_one_Si": 12, "O_O_bonds": 0}, "structure_from_the_learned_potentials": {"cell_angstrom": [10.5, 10.5, 29.0], "elements": "O O Si O O O O O O Si Si Si Si O O Si O Si O O O Si Si O O Si O O Si O O O O Si O Si Si O O Si O O O O O O O O Si O O O Si O O O O Si Si Si Si O Si Si O O O O O Si O O Hf O O Hf O Hf Hf O O O Hf Hf O O Hf O Hf O Hf O O O Hf O Hf O O O O O Hf O O O O O O O O O O O O O O O O Hf O O Hf Hf O O O Hf O O Hf Hf O O O Hf O O Hf Hf O Hf Hf Hf Mg Mg O O O O Mg O Ce O O O O Ce Ce O O Ce Mg O", "tags": "11001001010010001110111011101010100111100110100101100101011000010011101021212121212121112222221211111221222211121111211111121122221122221221212211111111111111111111", "positions_angstrom": [[9.656, 2.721, 12.94], [4.302, 8.755, 9.995], [0.344, 5.976, 6.372], [9.718, 9.804, 5.56], [4.264, 2.514, 10.365], [4.152, 6.838, 8.058], [7.251, 0.693, 5.444], [9.775, 4.509, 10.954], [0.529, 8.757, 7.679], [7.0, 9.845, 11.585], [0.458, 9.596, 9.051], [3.5, 6.407, 6.631], [4.41, 9.147, 15.827], [6.832, 5.11, 6.922], [0.654, 3.058, 8.103], [5.507, 4.121, 6.79], [6.964, 10.222, 9.968], [9.699, 8.41, 11.526], [7.927, 5.568, 9.307], [6.113, 8.684, 8.064], [1.573, 2.51, 10.446], [4.41, 4.001, 9.662], [8.688, 5.766, 10.713], [4.323, 5.068, 6.175], [8.231, 8.86, 12.002], [3.033, 9.326, 10.827], [7.555, 5.764, 11.863], [5.189, 3.599, 8.298], [0.438, 2.067, 9.378], [5.562, 2.706, 5.918], [7.484, 3.261, 11.538], [8.28, 10.356, 7.648], [4.826, 1.86, 14.631], [6.818, 10.139, 8.331], [4.544, 0.043, 5.528], [2.987, 2.025, 11.181], [9.556, 3.648, 14.341], [5.714, 8.993, 12.056], [9.889, 9.452, 10.248], [5.759, 1.071, 6.081], [3.595, 9.379, 7.679], [3.112, 8.526, 12.218], [3.004, 4.702, 9.567], [9.48, 6.137, 7.301], [2.852, 2.713, 12.621], [8.721, 3.647, 7.652], [3.735, 7.748, 5.669], [0.164, 8.08, 12.773], [0.486, 8.895, 6.045], [9.56, 2.081, 10.252], [5.462, 4.844, 10.585], [1.92, 6.02, 6.849], [4.563, 8.34, 8.483], [4.721, 6.836, 13.436], [1.916, 9.595, 5.6], [5.586, 4.132, 13.117], [0.292, 7.362, 5.475], [4.57, 8.322, 12.978], [6.432, 4.558, 11.832], [8.717, 0.44, 6.176], [3.476, 9.358, 6.05], [0.119, 4.393, 5.893], [10.071, 3.192, 6.887], [9.094, 3.06, 11.453], [9.642, 1.796, 6.175], [0.574, 0.648, 8.675], [1.774, 9.074, 9.877], [3.053, 0.41, 11.271], [10.41, 2.984, 15.57], [8.234, 5.179, 7.789], [7.123, 0.657, 12.518], [5.866, 0.78, 7.678], [6.616, 5.909, 22.029], [8.42, 5.816, 17.847], [4.867, 7.022, 21.738], [1.022, 6.413, 13.8], [6.614, 4.536, 23.501], [3.331, 1.623, 17.808], [1.368, 3.245, 23.129], [6.579, 5.713, 19.803], [3.117, 4.536, 23.5], [1.571, 8.223, 18.123], [8.367, 8.495, 23.125], [5.015, 9.713, 19.507], [1.369, 9.75, 21.542], [1.37, 5.563, 17.724], [8.231, 4.479, 19.373], [0.681, 3.034, 18.215], [3.115, 5.909, 22.026], [3.116, 9.786, 23.501], [10.117, 0.662, 22.025], [10.116, 4.538, 23.502], [3.117, 2.095, 23.556], [6.617, 7.345, 23.554], [1.196, 9.762, 19.431], [1.368, 4.5, 21.545], [10.098, 7.019, 17.91], [10.127, 5.424, 19.815], [8.015, 3.718, 14.732], [6.575, 3.231, 19.614], [4.465, 9.44, 14.223], [8.365, 4.5, 21.546], [8.367, 3.245, 23.128], [8.472, 8.387, 17.546], [10.117, 2.097, 23.553], [3.116, 7.345, 23.551], [4.867, 1.774, 21.738], [10.117, 7.348, 23.553], [2.019, 5.621, 12.355], [9.663, 7.007, 10.671], [2.332, 5.417, 14.978], [8.365, 9.75, 21.541], [0.154, 7.383, 15.971], [8.379, 0.469, 18.002], [6.697, 0.5, 19.927], [6.721, 8.494, 19.537], [8.366, 7.024, 21.737], [3.098, 3.072, 19.357], [1.161, 0.475, 17.78], [6.702, 1.802, 18.094], [3.098, 5.671, 19.789], [1.498, 10.336, 14.15], [9.961, 1.74, 17.241], [6.616, 0.659, 22.028], [3.434, 7.856, 16.069], [3.082, 0.162, 19.776], [10.116, 9.788, 23.494], [1.368, 8.495, 23.125], [4.866, 9.747, 21.544], [1.368, 1.777, 21.738], [8.449, 9.599, 19.434], [1.452, 4.368, 19.425], [4.868, 4.498, 21.543], [6.617, 2.095, 23.554], [6.617, 9.786, 23.5], [4.867, 8.493, 23.127], [4.971, 2.928, 17.698], [8.366, 1.776, 21.737], [3.116, 0.659, 22.029], [3.082, 6.805, 17.732], [1.366, 7.025, 21.736], [4.828, 4.275, 19.272], [10.116, 5.91, 22.029], [4.868, 3.244, 23.127], [1.55, 4.728, 10.759], [7.848, 9.968, 16.299], [2.597, 2.472, 16.189], [5.058, 0.503, 18.028], [7.082, 1.321, 16.05], [3.389, 10.376, 16.308], [3.768, 5.154, 13.459], [10.109, 5.113, 14.003], [2.984, 1.24, 14.298], [4.328, 8.067, 18.676], [9.771, 0.094, 15.916], [10.069, 8.336, 19.534], [5.936, 8.909, 16.385], [6.766, 2.156, 14.024], [1.015, 9.402, 15.922], [8.505, 2.997, 18.023], [10.108, 0.409, 19.957], [6.51, 7.127, 17.892], [1.505, 4.111, 16.195], [4.788, 5.629, 17.696]]}, "structure_after_r2SCAN": {"cell_angstrom": [10.5, 10.5, 29.0], "elements": "O O Si O O O O O O Si Si Si Si O O Si O Si O O O Si Si O O Si O O Si O O O O Si O Si Si O O Si O O O O O O O O Si O O O Si O O O O Si Si Si Si O Si Si O O O O O Si O O Hf O O Hf O Hf Hf O O O Hf Hf O O Hf O Hf O Hf O O O Hf O Hf O O O O O Hf O O O O O O O O O O O O O O O O Hf O O Hf Hf O O O Hf O O Hf Hf O O O Hf O O Hf Hf O Hf Hf Hf Mg Mg O O O O Mg O Ce O O O O Ce Ce O O Ce Mg O", "tags": "11001001010010001110111011101010100111100110100101100101011000010011101021212121212121112222221211111221222211121111211111121122221122221221212211111111111111111111", "positions_angstrom": [[9.598, 2.632, 12.873], [4.339, 8.804, 9.984], [0.344, 5.976, 6.372], [9.718, 9.804, 5.56], [4.33, 2.444, 10.312], [4.152, 6.838, 8.058], [7.251, 0.693, 5.444], [9.762, 4.529, 11.053], [0.529, 8.757, 7.679], [6.965, 9.864, 11.585], [0.458, 9.596, 9.051], [3.5, 6.407, 6.631], [4.064, 9.202, 15.609], [6.832, 5.11, 6.922], [0.654, 3.058, 8.103], [5.507, 4.121, 6.79], [6.98, 10.204, 9.968], [9.71, 8.478, 11.611], [7.986, 5.578, 9.32], [6.113, 8.684, 8.064], [1.573, 2.406, 10.39], [4.424, 3.976, 9.668], [8.706, 5.791, 10.742], [4.323, 5.068, 6.175], [8.305, 9.078, 12.118], [3.052, 9.325, 10.808], [7.541, 5.813, 11.866], [5.189, 3.599, 8.298], [0.405, 2.065, 9.348], [5.562, 2.706, 5.918], [7.434, 3.293, 11.508], [8.28, 10.356, 7.648], [4.498, 2.38, 14.589], [6.818, 10.139, 8.331], [4.544, 0.043, 5.528], [3.012, 1.994, 11.081], [9.41, 3.479, 14.293], [5.794, 8.831, 12.025], [9.937, 9.456, 10.293], [5.759, 1.071, 6.081], [3.595, 9.379, 7.679], [3.134, 8.452, 12.152], [2.992, 4.632, 9.706], [9.48, 6.137, 7.301], [2.776, 2.863, 12.421], [8.721, 3.647, 7.652], [3.735, 7.748, 5.669], [0.152, 8.086, 12.893], [0.486, 8.895, 6.045], [9.515, 2.127, 10.195], [5.491, 4.87, 10.519], [1.92, 6.02, 6.849], [4.563, 8.34, 8.483], [4.733, 6.987, 13.682], [1.916, 9.595, 5.6], [5.525, 4.282, 13.059], [0.292, 7.362, 5.475], [4.568, 8.372, 12.967], [6.424, 4.614, 11.79], [8.717, 0.44, 6.176], [3.476, 9.358, 6.05], [0.119, 4.393, 5.893], [10.071, 3.192, 6.887], [9.036, 3.068, 11.416], [9.642, 1.796, 6.175], [0.574, 0.648, 8.675], [1.805, 9.113, 9.85], [3.102, 0.394, 11.335], [10.028, 2.677, 15.556], [8.234, 5.179, 7.789], [6.8, 0.695, 12.472], [5.866, 0.78, 7.678], [6.211, 5.711, 21.772], [8.047, 5.666, 17.596], [4.462, 6.824, 21.481], [0.956, 6.418, 13.973], [6.209, 4.338, 23.244], [2.919, 1.532, 17.643], [0.963, 3.047, 22.872], [6.164, 5.564, 19.516], [2.712, 4.338, 23.243], [1.206, 8.018, 17.883], [7.962, 8.297, 22.868], [4.582, 9.48, 19.223], [0.964, 9.552, 21.285], [0.909, 5.4, 17.504], [7.838, 4.346, 19.136], [0.307, 2.803, 18.143], [2.71, 5.711, 21.769], [2.711, 9.588, 23.244], [9.712, 0.464, 21.768], [9.712, 4.34, 23.245], [2.712, 1.897, 23.299], [6.212, 7.147, 23.297], [0.817, 9.552, 19.165], [0.963, 4.302, 21.288], [9.731, 6.892, 17.659], [9.72, 5.278, 19.598], [7.873, 3.802, 14.502], [6.167, 3.092, 19.424], [4.345, 9.649, 14.046], [7.96, 4.302, 21.289], [7.962, 3.047, 22.872], [8.099, 8.222, 17.272], [9.712, 1.899, 23.296], [2.711, 7.147, 23.294], [4.462, 1.576, 21.481], [9.712, 7.15, 23.296], [2.105, 5.648, 12.631], [9.623, 7.068, 10.793], [2.31, 5.553, 15.317], [7.96, 9.552, 21.284], [-0.062, 7.294, 15.718], [7.923, 0.281, 17.78], [6.292, 0.283, 19.691], [6.292, 8.285, 19.239], [7.961, 6.826, 21.48], [2.725, 2.94, 19.176], [0.813, 0.274, 17.52], [6.284, 1.653, 17.96], [2.721, 5.5, 19.576], [1.17, 10.632, 13.945], [9.576, 1.514, 17.193], [6.211, 0.461, 21.771], [2.918, 8.016, 15.624], [2.674, -0.04, 19.539], [9.711, 9.59, 23.238], [0.963, 8.297, 22.868], [4.461, 9.549, 21.287], [0.963, 1.579, 21.481], [8.025, 9.389, 19.183], [1.072, 4.243, 19.217], [4.463, 4.3, 21.286], [6.212, 1.897, 23.297], [6.212, 9.588, 23.243], [4.462, 8.295, 22.87], [4.582, 2.801, 17.502], [7.961, 1.578, 21.48], [2.711, 0.461, 21.772], [2.627, 6.64, 17.142], [0.961, 6.827, 21.479], [4.426, 4.176, 19.039], [9.711, 5.712, 21.772], [4.463, 3.046, 22.87], [1.759, 4.487, 11.154], [7.441, 9.841, 16.069], [2.198, 2.433, 16.04], [4.64, 0.38, 17.865], [6.672, 1.24, 15.872], [3.073, 10.443, 16.066], [3.85, 5.277, 13.64], [10.371, 4.796, 14.25], [2.823, 1.361, 14.149], [3.936, 7.949, 18.154], [9.356, -0.044, 15.712], [9.673, 8.157, 19.286], [5.555, 8.841, 16.186], [6.464, 2.229, 13.979], [0.67, 9.447, 15.549], [8.12, 2.812, 17.881], [9.706, 0.229, 19.657], [6.101, 6.951, 17.565], [1.053, 4.005, 16.013], [4.373, 5.515, 17.409]]}, "run_times": ["melt and quench of 2 cells with the learned potential PET-MAD, 64 runs (164 atoms): 2,116 to 5,305 s each on 4 vCPUs (AMD EPYC, Intel Xeon).", "r²SCAN relaxation, 128 runs (164 atoms): 418 to 20,547 s each on 16 vCPUs (AMD EPYC, Intel Xeon).", "HSE06 single point, 4 runs (164 atoms): 503 to 865 s each on 16 vCPUs (AMD EPYC, Intel Xeon)."]}